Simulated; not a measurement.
{"formula": "ScAlO3", "space_group": "Pnma", "property": "the elastic constants, and the bulk, shear and Young's moduli", "method": {"name": "small strains, starting from the crystal as relaxed in vdW-DF2", "program": "VASP 6.6.1", "run_in": "vdW-DF2", "as_run": ["VASP strained the relaxed crystal, in vdW-DF2."], "in_general": "The cell is strained slightly along each independent direction, its atoms are relaxed, and the elastic constants are read from the stresses, in the ground state's own method and magnetic order. The moduli are Hill's means for a dense polycrystal at 0 K. They say how a perfect crystal gives at first, and nothing of when it yields or breaks. Our DFT code, VASP or ABINIT gives the forces and stresses, and our own scripts fit the constants to them. Outside our DFT code they also relax the atoms, and they correct VASP's stress for its cutoff."}, "notes": ["VASP strained the relaxed crystal, in vdW-DF2."], "values": {"bulk_modulus_in_GPa": 194, "shear_modulus_in_GPa": 110, "Young's_modulus_in_GPa": 277}, "structure": {"cell": {"a": 5.313, "b": 7.398, "c": 5.03}, "sites": [["Sc", "4c", 0.066, 0.25, 0.4791], ["Al", "4a", 0, 0, 0], ["O", "4c", 0.4528, 0.25, 0.6231], ["O", "8d", 0.1954, 0.5629, 0.6927]], "relaxed_in": "vdW-DF2", "starting_structure": "a measured one from the Crystallography Open Database"}, "notes_on_the_results": {"notes": ["Elastic constants in GPa (atoms relaxed under strains of about 1%, x along a and y in the plane of a and b): C₁₁ = 399, C₁₂ = 138, C₁₃ = 112, C₂₂ = 257, C₂₃ = 124, C₃₃ = 367, C₄₄ = 108, C₅₅ = 97.1, C₆₆ = 141.", "A polycrystal, by Hill's mean: bulk modulus 194 GPa, shear modulus 110 GPa, Young's modulus 277 GPa, Poisson's ratio 0.26."]}, "run_times": {"this_calculation": ["The learned potential PET-OMat, finite-difference Hessian to precondition DFT's relaxation, 7 runs (20 atoms): 8 to 12 s each on 4 vCPUs (AMD EPYC), summing to 70 s.", "VASP, vdW-DF2 relaxation in a fixed cell for the elastic constants, 7 runs (20 atoms, 96 k-points): from 2.3 min (2 steps) to 4.0 min (3 steps) on 32 vCPUs, summing to 23 min.", "Together these used 12 vCPU-hours."]}}